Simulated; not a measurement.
{"formula": "HgN2Br2", "space_group": "C2/m", "property": "spin–orbit splittings at the band edges", "method": {"name": "r²SCAN with spin–orbit coupling", "program": "dft", "known_error": "In our tests on 11 semiconductors with no atom heavier than tellurium, r²SCAN's split-off energies were typically 5% under the measured ones (in Carrier and Wei, arXiv:cond-mat/0403409), while its gaps are usually too narrow, and its spin splittings have had only one test against measurement (Sakano et al., arXiv:1205.3005)."}, "notes": ["The bands, and so the gap, were made self-consistent with spin–orbit coupling, with no atom moved.", "The crystal has an inversion, which with time reversal keeps every level twofold, so no band's spins are split.", "Coordinates of k are in the reciprocal axes of the conventional cell.", "The remaining notes are on the crystal's structure and ground state.", "In a crystal of molecules, the gap in r²SCAN+rVV10 was typically 35 to 45% narrower than by G₀W₀ in our tests."], "caution": "The crystal's structure or ground state is in some doubt; see the notes after the results.", "structure": {"cell": {"a": 6.597, "b": 4.731, "c": 9.647, "beta": 65.93}, "sites": [["Hg", "2a", 0, 0, 0], ["N", "4i", 0.0685, 0, 0.5181], ["Br", "4i", 0.3968, 0, 0.8178]], "relaxed_in": "r²SCAN+rVV10", "starting_structure": "a calculated one from the Alexandria database"}, "values": {"r²SCAN_gap_without_the_coupling_eV": 3.19, "r²SCAN_gap_with_the_coupling_eV": 3.15, "valence_top_at": "zone-boundary point k = (0.5, 0.5, 0.5)", "conduction_bottom_at": "near k = (0.99, 0.01, 0.99)", "valence_spin_splitting_meV": 0, "valence_spin_splitting_coefficient_α_eV_Å": 0, "conduction_spin_splitting_meV": 0, "conduction_spin_splitting_coefficient_α_eV_Å": 0}, "ground_state": {"method": "r²SCAN+rVV10", "program": "dft", "energy_above_hull_meV_per_atom": 10, "magnetic_order": "none"}, "notes_on_the_results": {"notes": ["Without the coupling, neither edge is a threefold level that lies clear of the other bands, so no split-off energy is given.", "The remaining notes are on the crystal's structure and ground state.", "The crystal's relaxation moved far from the starting structure."]}, "run_times": {"this_property": ["r²SCAN single point, 2 runs (5 atoms): 7 s (72 k-points) and 13 s (300 k-points) on 4 vCPUs (Intel Xeon).", "r²SCAN single point with band energies, 2 runs (5 atoms, 72 k-points): 9 s (bands at 32 k-points) and 13 s (bands at 132 k-points) on 4 vCPUs (Intel Xeon).", "r²SCAN+SOC single point with band energies (5 atoms, 72 k-points, with a search for the band edges over many further k-points): 6 s on 16 vCPUs (AMD EPYC).", "Together these used 4.4 vCPU-minutes."]}}